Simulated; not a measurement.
{"defect": "In in place of Si", "passivant": "H", "place": "3.4 Å into the Si from interface 1, the (001) interface of Si₀.₇₅Ge₀.₂₅ under Si", "stack": "Si₀.₇₅Ge₀.₂₅ on Si(001)", "series": ["H beside an impurity on one Si site of Si (at Si145) in a stack of Si₀.₇₅Ge₀.₂₅ on Si(001), by the impurity"], "model": "The clean cell has 240 atoms and is 12.2 × 12.2 Å in the plane. It repeats 17 Å of Si₀.₇₅Ge₀.₂₅ and 16 Å of Si, with no vacuum. The cell is a coherent (001) superlattice of 17 Å of Si₀.₇₅Ge₀.₂₅ and 16 Å of Si, with Si's r²SCAN lattice constant in the plane (a = 5.444 Å). The Si₀.₇₅Ge₀.₂₅ is compressed by 0.9%. The alloy is quasi-random, with nearly its mean composition in each plane, and its band edges are those of a small cell that was chosen to match larger random ones'. It was built from the ideal lattices, and r²SCAN relaxed its atoms and, with the alloy ordered, its period.", "method": "Plane-wave PAW DFT in our DFT code, with waves that fade out about a cutoff of 510 eV and end at 561, the one k-point (¼, ¼, ¼) and 0.01 eV of Gaussian smearing. The meta-GGA r²SCAN and the screened hybrid HSE06 each relaxed all the atoms, at a fixed lattice. The learned potential PET-MAD, which knows no charge, relaxed 46 starts of the bare defect and 74 with the passivant, and proposed their forms. Rough neutral single points, and then the relaxed states' orbitals, suggested which charges could be stable with the Fermi level between about -0.3 and 1.1 eV on HSE06's scale below. No charge past ±4 was tried, nor past ±2 in a cell that differs from the clean one only by an O atom or an added H. r²SCAN relaxed the likeliest forms, and any that were built by rule, with the charge +1, 0 or −1 when bare and +2, +1, 0, −1 or −2 with the passivant. In each charge that the bare defect or the passivated one held, it also relaxed any new form among the lowest two that another learned potential found from those forms and 32 or more distortions. For the bare and the passivated defect that search had two rounds, whose starts and forms are counted together, repeats included. The second had more and other distortions, and handed up to twice as many forms to r²SCAN. HSE06 relaxed the lowest of them, and further starts. Each charge's lowest state was then solved again with a free spin and a search for lower electronic states. A charge counts only if it stays at the defect, and its periodic images are removed by this study's own solution of Komsa and Pasquarello's model for layered dielectrics. The single points are only of the charges that HSE06 holds. So small a cell can't show a shallow level. A layer's band edges are calculated apart, in the same functional on a k-mesh, and lined up by the potential at its inner atoms. They are the bulk material's, and lack a thin layer's confinement, though a monolayer's are those of the lone sheet. A crystal's have r²SCAN's shift from spin–orbit coupling, which nothing else has, and a glass's lie in the tails of its bands. No energy has vibrations or temperature.", "known_errors": "Against 10 measured activation energies of H₂'s reaction with dangling bonds and of the H's loss, with zero-point terms, HSE06 was 0.35 eV off on average (16% of their size). That missed our marks, but beat predicting no change between like cases. The others' mean misses were: HISS 0.36 eV (17%), r²SCAN 0.39 eV (18%). At the Si and Ge of a channel, its barriers counted from H₂ in the gas were on average 0.33 eV too low (21%), and its energies to free an H atom 0.48 eV too high (18%). Some of the measured barriers count from H₂ dissolved in the oxide, which could move that first error by 0.1 eV (6%) either way. Those are all in Si, SiGe, SiC or SiO₂, and no other material's, passivant's or step's energy was checked. r²SCAN's anharmonic X–H stretches were on average 2.6% from 12 measured ones, some of them on free surfaces. That failed our check, as it did no better between like cases than predicting no change. Against 10 measured levels of dangling bonds at Si and SiC under SiO₂, HSE06 was 0.58 eV off on average (28% of the gap). That failed our check, as it did no better between like cases than predicting no change. On Si its +1/0 levels were on average 0.31 eV too low (28%), and its 0/−1 levels 0.13 eV too high (12%). On SiC those of a C adatom over a second-layer C, which may not be the measured centre, were 2.01 eV too high (62%). Against 46 measured levels of main-group defects in bulk crystals, placed in the middle of such stacks' channels, HSE06 gave a value for 43, and was 0.13 eV off on average (7% of the gap). That missed our marks, but beat predicting no change between like cases. Against 24 measured levels of transition metals placed likewise, HSE06 was 0.18 eV off on average (13% of the gap). That passed our check. Against 7 measured valence offsets of heterojunctions, HSE06 was 0.12 eV off on average (23% of their size). That missed our marks, but beat predicting no change between like cases. HSE06's isotropic hyperfine couplings were a median of 22% from 9 measured ones. That missed our marks, but beat predicting no change between like cases. This stack's HSE06 barrier for holes from Si₀.₇₅Ge₀.₂₅ into Si, as a mean over its interfaces, is 0.04 eV (21%) over the median of 4 laboratories' measurements. A 4×4 k-mesh moved r²SCAN's formation energies of seven defects by up to 0.03 eV (about 1%) in a stack on Si that is 12 Å wide, and a Si vacancy's by 0.18 eV (about 5%) in one of 11 Å. The search for forms had one round unless the method says two, and it can miss a lower one, above all in a glass. After one round, a harder search put some charge over 0.1 eV lower in r²SCAN in 18 of 70 random defects, by 0.55 eV on average (19% of those formation energies) and up to 1.3. After two, a third round did so in 8 of 50 others, by 0.47 eV on average (23% of those formation energies) and up to 1.0. A state with fewer than two unpaired electrons had our DFT code's light search for lower electronic states, and its standard one lowered none of 180 such states. In 139 defects, VASP's r²SCAN levels on the same structures differed by 0.02 eV on average (0.8% of the first layer's HSE06 gap). In 73 cases drawn at random, a wider search from another seed found a passivated form over 0.1 eV lower in r²SCAN for 21, by up to 3.44 eV (74% of its binding energy). In 69 cases, VASP's r²SCAN binding energy on the same structures differed by 0.03 eV on average (0.5%).", "notes": ["In HSE06's charge −1 and −2 the passivant isn't bonded to In241, as it is in the rest. A level between the two sorts moves the passivant, which may have a barrier.", "The lone interstitial: In HSE06's charge +1 it brings the new bonds Si188–H241 and Si199–H241. In HSE06's charge −1 it brings the new bond Si199–H241.", "At a level outside the gap of Si₀.₇₅Ge₀.₂₅, one of the two charges would in time give its carrier to those bands. It stays at the defect here, since this thin cell's gap is wider or its own atoms hold it.", "Bare: In HSE06's charge 0 the unpaired carrier is diffuse, with 45% of its spin near the defect and at most 12% on any atom, and the level 0/−1 lies near or past a band edge. So that may be a shallow state which this small cell confines, and whose depth it can't give."], "conventions": "Edges, levels and orbitals count from each functional's own valence edge of Si₀.₇₅Ge₀.₂₅, where that layer comes nearest to the bare defect, though a lone interstitial inside that layer counts from the edge at its own place. A built-in field makes that edge vary with depth, which moves any energy that changes the charge. A binding energy is what it takes to remove the passivant, and a reaction energy is negative where passivation gives energy off. An energy at an edge or at mid-gap has the Fermi level there in Si₀.₇₅Ge₀.₂₅, and each defect in its lowest held charge. Atoms keep their numbers in the clean stack, added ones follow those, and z runs across the layers. Each near atom is at its periodic image nearest the defect, so a bond may cross the cell's edge. An IAO charge is an atom's charge in our DFT code's intrinsic atomic orbitals.", "band_edges_eV": {"HSE06": {"Si₀.₇₅Ge₀.₂₅": {"valence": 0.0, "conduction": 0.91}, "Si": {"valence": -0.26, "conduction": 0.86}}, "HISS": {"Si₀.₇₅Ge₀.₂₅": {"valence": 0.0, "conduction": 1.17}, "Si": {"valence": -0.28, "conduction": 1.12}}, "TASK": {"Si₀.₇₅Ge₀.₂₅": {"valence": 0.0, "conduction": 0.83}, "Si": {"valence": -0.25, "conduction": 0.75}}, "r²SCAN": {"Si₀.₇₅Ge₀.₂₅": {"valence": 0.0, "conduction": 0.57}, "Si": {"valence": -0.24, "conduction": 0.52}}, "G₀W₀ from HSE06, in the bulk crystal, on HSE06's scale, with no like correction to the defect's levels": {"known_error": "G₀W₀'s edges aren't shown to be better than the hybrids'. It has no vertex terms or vibrations, its gap of Si is 1.41 eV, or 26% over the 1.12 measured at room temperature, and a start from r²SCAN made seven crystals' gaps 6 to 15% narrower.", "Si₀.₇₅Ge₀.₂₅": {"valence": -0.55, "conduction": 0.62}, "Si": {"valence": -0.81, "conduction": 0.6}}}, "binding_energy_eV": {"against a free H atom": {"with both in charge 0": {"HSE06": 2.25, "HISS": 2.41}, "with both in charge −1": {"HSE06": 0.35, "HISS": 0.19, "r²SCAN": 0.49}, "at the valence edge": {"HSE06": 2.12, "HISS": 2.33, "r²SCAN": 1.97}, "at mid-gap": {"HSE06": 1.67, "HISS": 1.75, "r²SCAN": 1.69}, "at the conduction edge": {"HSE06": 1.21, "HISS": 1.16, "r²SCAN": 1.4}}, "against interstitial H, as found at one place 6.8 Å into the Si": {"at the valence edge, where HSE06 gives that the charge +1": {"HSE06": 0.99, "r²SCAN": 0.96}, "at mid-gap, where HSE06 gives that the charge +1": {"HSE06": 0.99, "r²SCAN": 0.96}, "at the conduction edge, where HSE06 gives that the charge −1": {"HSE06": 0.2, "r²SCAN": 0.42}}}, "reaction_energy_at_mid-gap_eV": {"exchanging atoms with H₂ molecules": {"HSE06": 0.6, "HISS": 0.51, "r²SCAN": 0.65}}, "effect on the gap of Si₀.₇₅Ge₀.₂₅": {"bare, it has the charge −1 across the gap, as a fixed charge or an ionised acceptor; with the passivant, it is neutral across the gap": ["HSE06", "HISS", "TASK", "r²SCAN"]}, "lowest_held_charges_as_the_Fermi_level_rises_through_that_gap": {"bare": {"HSE06": ["−1"], "HISS": ["−1"], "TASK": ["−1"], "r²SCAN": ["−1"]}, "passivated": {"HSE06": ["0"], "HISS": ["0"], "TASK": ["0"], "r²SCAN": ["0"]}}, "charge_transition_levels_eV": {"bare": {"0/−1": {"HSE06": -0.12, "HISS": -0.08}}, "passivated": {"0/−1, which are never the lowest together in HSE06": {"HSE06": 1.78, "HISS": 2.14, "TASK": 1.79, "r²SCAN": 1.48}, "0/−2": {"HSE06": 1.16, "HISS": 1.45, "TASK": 1.11, "r²SCAN": 0.91}, "−1/−2, which are never the lowest together in HSE06": {"HSE06": 0.54, "HISS": 0.75, "TASK": 0.42, "r²SCAN": 0.34}}}, "agreement_of_the_functionals": {"spread_of_the_binding_energy_at_mid-gap": "0.08 eV, or 5% of HSE06's binding energy", "all_give_the_reaction_with_the_elements_one_sign": true}, "bare_at_mid-gap_in_HSE06": [{"charge": "−1", "net_spin_moment_mu_B": 0, "atoms": [{"atom": "In241", "bonds_angstrom": {"Si135": 2.518, "Si160": 2.518, "Si140": 2.52, "Si155": 2.52}, "bond_angles_degrees": [109.1, 109.3, 109.4, 109.6, 109.7, 109.8], "iao_charge": -0.1}], "new_bonds_angstrom": {"Si135–In241": 2.52, "Si140–In241": 2.52, "Si155–In241": 2.52, "Si160–In241": 2.52}, "largest_move_of_a_host_atom_angstrom": {"within 5 Å": 0.16, "beyond": 0.04}, "included_correction_for_periodic_images_eV": 0.05}], "passivated_in_HSE06": [{"charge": "0", "net_spin_moment_mu_B": 0, "atoms": [{"atom": "In241", "bonds_angstrom": {"H242": 1.887, "Si140": 2.484, "Si160": 2.491, "Si135": 2.507}, "bond_angles_degrees": [84.5, 99.8, 108.8, 116.7, 117.7, 119.9], "iao_charge": 0.13}, {"atom": "H242", "bonds_angstrom": {"Si155": 1.493, "In241": 1.887}, "bond_angles_degrees": [150.3], "iao_charge": -0.11}], "new_bonds_angstrom": {"Si135–In241": 2.51, "Si140–In241": 2.48, "Si155–H242": 1.49, "Si160–In241": 2.49, "In241–H242": 1.89}, "largest_move_of_a_host_atom_angstrom": {"within 5 Å": 0.4, "beyond": 0.08}, "included_correction_for_periodic_images_eV": 0.0, "near_atoms_angstrom": {"H242": [-0.47, 0.66, 0.49], "In241": [0.47, -0.66, -0.49], "Si155": [-0.46, 1.85, 1.39], "Si135": [-1.71, -0.94, -1.7], "Si160": [0.96, -2.28, 1.33], "Si140": [2.33, 0.44, -1.72], "Si168": [-2.24, 0.99, 2.63], "Si148": [-0.96, 3.48, -0.2], "Si165": [1.54, 2.18, 2.56], "Si147": [-3.41, -1.48, -0.2], "Si128": [-2.18, 0.96, -2.97], "Si170": [2.76, -1.52, 2.58], "Si150": [4.02, 0.96, -0.2], "Si158": [-3.98, 0.36, 1.17], "Si124": [-1.0, -2.76, -2.98], "Si138": [-2.75, 2.77, -1.56], "Si149": [1.51, -3.99, -0.17], "Si175": [-1.54, -0.87, 3.9], "Si130": [2.82, -1.49, -2.95]}}, {"charge": "−1", "net_spin_moment_mu_B": 1, "atoms": [{"atom": "In241", "bonds_angstrom": {"Si155": 2.525, "Si160": 2.527, "Si140": 2.528, "Si135": 2.528}, "bond_angles_degrees": [108.2, 108.7, 109.1, 109.3, 109.5, 111.9], "iao_charge": -0.1}, {"atom": "H242", "bonds_angstrom": {"Si152": 1.662}, "iao_charge": -0.05}], "new_bonds_angstrom": {"Si135–In241": 2.53, "Si140–In241": 2.53, "Si152–H242": 1.66, "Si155–In241": 2.52, "Si160–In241": 2.53}, "largest_move_of_a_host_atom_angstrom": {"within 5 Å": 0.19, "beyond": 0.06}, "hirshfeld_spins": {"H242": 0.17, "Si162": 0.14, "Si152": 0.1, "Si150": 0.07}, "hyperfine_couplings_MHz": [{"atom": "H242", "isotope": "H-1", "isotropic": 540.5, "principal_values": [538.5, 540.0, 543.0]}, {"atom": "Si162", "isotope": "Si-29", "isotropic": -205.4, "principal_values": [-249.4, -183.8, -183.1]}, {"atom": "Si150", "isotope": "Si-29", "isotropic": -63.4, "principal_values": [-83.3, -53.8, -53.0]}, {"atom": "Si170", "isotope": "Si-29", "isotropic": -60.6, "principal_values": [-77.2, -52.6, -51.9]}], "localised_orbitals": [{"eV": 0.73, "spin": "down", "filling": 0.0, "share_on_the_near_atoms": 0.47, "largest_shares": {"H242": 0.16, "Si162": 0.12, "Si152": 0.06, "Si150": 0.06}}], "included_correction_for_periodic_images_eV": 0.04}, {"charge": "−2", "net_spin_moment_mu_B": 0, "atoms": [{"atom": "In241", "bonds_angstrom": {"Si160": 2.52, "Si140": 2.52, "Si155": 2.521, "Si135": 2.522}, "bond_angles_degrees": [108.7, 108.8, 108.9, 109.5, 109.7, 111.3], "iao_charge": -0.09}, {"atom": "H242", "bonds_angstrom": {"Si152": 1.651}, "iao_charge": -0.22}], "new_bonds_angstrom": {"Si135–In241": 2.52, "Si140–In241": 2.52, "Si152–H242": 1.65, "Si155–In241": 2.52, "Si160–In241": 2.52}, "largest_move_of_a_host_atom_angstrom": {"within 5 Å": 0.38, "beyond": 0.05}, "localised_orbitals": [{"eV": 0.44, "spin": "both", "filling": 1.0, "share_on_the_near_atoms": 0.48, "largest_shares": {"Si162": 0.15, "H242": 0.13, "Si152": 0.06, "Si142": 0.04}}], "included_correction_for_periodic_images_eV": 0.18}], "hydrogen's_vibrations_in_r²SCAN": {"charge": "0", "harmonic_modes_of_its_H_with_all_other_atoms_held_per_cm": [288, 585, 2265], "their_zero_point_energy_eV": {"H": 0.195, "D": 0.138}}, "higher_forms_with_the_passivant": {"charge 0": {"r²SCAN": [{"eV_higher": 0.59, "net_spin_moment_mu_B": 0, "new_bonds_angstrom": {"Si135–In241": 2.54, "Si140–In241": 2.5, "Si155–In241": 2.52, "Si155–H242": 1.6, "Si160–In241": 2.5, "Si165–H242": 1.61}, "broken_bonds_angstrom": {"Si155–Si165": 2.87}}, {"eV_higher": 0.63, "net_spin_moment_mu_B": 0, "new_bonds_angstrom": {"Si135–In241": 2.52, "Si140–In241": 2.52, "Si150–H242": 1.6, "Si152–H242": 1.59, "Si155–In241": 2.51, "Si160–In241": 2.52}, "broken_bonds_angstrom": {"Si150–Si152": 3.17}}]}, "charge −2": {"r²SCAN": [{"eV_higher": 0.12, "net_spin_moment_mu_B": 0, "new_bonds_angstrom": {"Si135–In241": 2.52, "Si140–In241": 2.52, "Si150–H242": 1.66, "Si155–In241": 2.53, "Si160–In241": 2.52}}]}}, "charges_tried_and_not_held_with_the_passivant": {"r²SCAN": {"+2": "a hole lay in the stack's own filled states, wholly or in part", "+1": "a hole lay in the stack's own filled states, wholly or in part"}}, "run_times": ["r²SCAN relaxation in our DFT code, 22 runs (240 to 241 atoms): 38 to 310 s each on 16 vCPUs (AMD EPYC, Intel Xeon).", "search of the defect's forms with the learned potential PET-MAD, 6 runs (240 to 241 atoms): 178 to 538 s each on 16 vCPUs (AMD EPYC, Intel Xeon).", "r²SCAN single point with a search for lower states in our DFT code, 4 runs (240 to 241 atoms): 111 to 173 s each on 16 vCPUs (AMD EPYC).", "r²SCAN rough single points on the proposed forms in our DFT code, 15 runs (240 to 241 atoms): 60 to 458 s each on 16 vCPUs (AMD EPYC, AMD EPYC 9755, Intel Xeon, Intel Xeon 6975P-C).", "r²SCAN relaxation in our DFT code, 35 runs (240 to 241 atoms): 9 to 41 s each on one H100.", "relaxations with a learned potential, and not DFT, 14 runs (240 to 241 atoms): 4 to 11 s each on one shared H100.", "r²SCAN single point with a search for lower states in our DFT code, 4 runs (240 to 241 atoms): 12 to 20 s each on one H100.", "HSE06 relaxation in our DFT code (240 atoms): 15 s on one H200.", "HSE06 single point with a search for lower states in our DFT code, 4 runs (240 to 241 atoms): 35 to 42 s each on one H200.", "HSE06 relaxation in our DFT code, 6 runs (240 to 241 atoms): 11 to 40 s each on one H100.", "HSE06 single point with a search for lower states in our DFT code, 5 runs (240 to 241 atoms): 39 to 52 s each on one H100.", "HISS single point with a search for lower states in our DFT code, 5 runs (240 to 241 atoms): 51 to 73 s each on one H100.", "HISS single point with a search for lower states in our DFT code (240 atoms): 59 s on one H200.", "TASK single point with a search for lower states in our DFT code, 5 runs (240 to 241 atoms): 12 to 14 s each on one H100.", "TASK single point with a search for lower states in our DFT code (240 atoms): 140 s on 16 vCPUs (AMD EPYC).", "r²SCAN displacements of hydrogen in our DFT code (241 atoms): 335 s on 16 vCPUs (AMD EPYC 9755).", "HSE06 relaxation in our DFT code, 2 runs (241 atoms): 200 to 261 s each on 16 vCPUs (AMD EPYC).", "HSE06 relaxation in our DFT code, 2 runs (241 atoms): 373 to 400 s each on 32 vCPUs (AMD EPYC)."]}